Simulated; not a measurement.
{"formula": "NiCo3Cr8S16", "space_group": "R3m", "property": "refractive index and optical absorption", "method": {"name": "r²SCAN by independent particles, moved to HSE06's gap, without excitons, local fields, phonons or spin–orbit coupling", "program": "dft", "known_error": "We have no test on magnets, and in our tests on 54 other crystals with direct gaps over 1.2 eV, it missed the refractive index measured below the gap by 3% on average."}, "notes": ["HSE06 can open a false gap in a magnetic chalcogenide, pnictide or intermetallic compound of V, Cr, Fe, Co or Ni that is really a metal, or make a real gap far too wide: in one of our tests three times the measured one.", "The onsets share the error of HSE06's gap. In our tests on 44 magnetic insulators of 3d metals, HSE06 missed the measured gap, mostly an edge of absorption, by 0.7 eV on average, and was usually too wide.", "The remaining notes are on the crystal's structure and ground state.", "r²SCAN's large moments can open a gap in a chalcogenide or pnictide of Fe, Co or Ni that is really a metal, as FeSe is, though a real gap may also be over twice as wide.", "r²SCAN can choose the wrong magnetic order, or give one to a crystal that really has none."], "caution": "Some of these results are doubtful; see the notes after them.", "values": {"refractive_index_at_long_wavelengths": 2.98, "electronic_permittivity": 8.87, "refractive_index_at_589_nm": 3.7, "refractive_index_at_589_nm_by_polarisation": {"across c": 3.67, "along c": 3.77}, "birefringence_at_long_wavelengths": 0.02, "birefringence_at_589_nm": 0.106, "abbe_number": null, "onset_of_direct_absorption_at_1_per_μm_eV": 1.92, "onset_above_band_gap_eV": 0.25, "onset_of_direct_absorption_at_10_per_μm_eV": 2.35, "direct_absorption_at_589_nm_per_μm": 3.9, "efficiency_of_an_ideal_solar_cell_0.5_μm_thick_by_direct_absorption_percent": 20.5}, "structure": {"cell": {"a": 6.99, "c": 34.375}, "sites": [["Ni", "3a", 0, 0, -0.001], ["Co", "3a", 0, 0, 0.1249], ["Co", "3a", 0, 0, 0.5], ["Co", "3a", 0, 0, 0.6249], ["Cr", "3a", 0, 0, 0.3139], ["Cr", "3a", 0, 0, 0.8124], ["Cr", "9b", 0.1657, 0.8343, 0.3959], ["Cr", "9b", 0.1671, 0.8329, 0.8957], ["S", "3a", 0, 0, 0.1911], ["S", "3a", 0, 0, 0.4337], ["S", "3a", 0, 0, 0.6913], ["S", "3a", 0, 0, 0.9328], ["S", "9b", 0.1551, 0.8449, 0.2699], ["S", "9b", 0.1556, 0.8444, 0.7695], ["S", "9b", 0.1738, 0.8262, 0.0231], ["S", "9b", 0.1771, 0.8229, 0.5221]], "relaxed_in": "r²SCAN", "starting_structure": "a calculated one from the Alexandria database"}, "ground_state": {"method": "r²SCAN", "program": "dft", "energy_above_hull_meV_per_atom": 5, "magnetic_order": "antiferromagnetic", "kind_of_order_is_decided_in_this_method": false}, "notes_on_the_results": {"notes": ["Every transition is moved up by 1.41 eV, which makes the least direct gap 1.92 eV, as in HSE06. The band gap in HSE06 is 1.67 eV, and without phonons nothing is absorbed between the two. The calculated cell, of 56 atoms, is nearly 4 copies of a smaller one, whose bands it folds together, so the least direct gap here may be an indirect gap of that smaller cell.", "The transition across r²SCAN's least direct gap is forbidden or nearly so: its Kane energy 2|p|²/m is under 0.01 eV. The first transition at that point whose mean Kane energy is 1 eV or more lies 2.35 eV higher.", "The polarisations' onsets lie close together: their spread, from where one reaches 1 per μm to where all do, is 0.01 eV.", "Up to 9 eV, the mean ε₂, smoothed by 0.1 eV, has peaks of 9.8 at 2.7 eV and 10 at 5.0 eV.", "Light of 589 nm lies above the direct gap, so the index there is the real part of a complex one, which we haven't tested and which can change fast with the wavelength. The mean index rises by 0.6925 from 656 to 486 nm, for an Abbe number of 3.9, which doesn't count, since the crystal absorbs at or near those wavelengths.", "Sunlight (AM1.5G) offers 23.4 mA/cm² above the band gap of 1.67 eV, of which a film 500 nm thick on a mirror, with no reflection at its front, absorbs 16.4 by direct transitions. With only the radiative loss of a perfect absorber with that gap, a film's efficiency would be 20.5%. That is as uncertain as the absorption near the edge.", "The shift exceeds the gap that it corrects, so the strength of the absorption near the edge is uncertain. Where that absorption is strong, the index is uncertain too, even at long wavelengths. In a magnet one shift for all transitions is crude, and those within an ion's own shell, which colour many such crystals, are missing.", "The remaining notes are on the crystal's structure and ground state.", "The magnetic order is undecided, since the lowest states are too close to rank with confidence."]}, "run_times": {"this_property": ["HSE06 single point with band energies (56 atoms, 16 k-points, bands at 3 k-points, spin-polarised): 6.5 min on 32 vCPUs (AMD EPYC).", "r²SCAN single point with independent-particle optics (56 atoms, 49 k-points, 590 bands, k·p interpolation between the k-points, spin-polarised): 5.0 min on 16 vCPUs (AMD EPYC).", "r²SCAN single point with independent-particle optics (56 atoms, 49 k-points, 1 k-point for the optics, 195 empty bands, spin-polarised): 2.9 min on 16 vCPUs (AMD EPYC).", "Together these used 5.6 vCPU-hours."]}}